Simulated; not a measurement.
{"formula": "BaGaNpO6", "space_group": "P312", "property": "relaxed structure and formation energy", "method": {"name": "r²SCAN", "program": "dft", "known_error": "On compounds of Pa to Cm in our tests, with or without rVV10, it missed over 50 measured formation enthalpies by 0.07 to 0.08 eV per atom and 147 volumes by 2.2% on average."}, "notes": ["A learned potential took the relaxation's first steps, and DFT finished it. No distortion of lower symmetry was looked for, except any that an order of spins or orbitals brings, so the crystal may be unstable against one.", "The values with spin–orbit coupling rest on a further run, with no atom moved. All the others leave it out. With Pa to Cm we haven't tested the coupling's effect on the formation energy against measurement, and it can differ much between functionals and between programs.", "The hull is built from a list of measured and predicted phases of these elements, in the same method. Most of those were relaxed by a learned potential and then loosely by DFT, which in a few left the potential's cell as it was.", "In our tests the cohesive energies of Th to Cm missed by up to 1 eV per atom.", "The formation energy is relative to bcc Ba, α-Ga, α-Np and O₂ molecules.", "Our list of phases has no other structure of this formula, so none was compared.", "Neptunium has no stable isotope, so this crystal is radioactive.", "Where empty 5f levels set the gap, that in r²SCAN can be far narrower than a hybrid functional's, and we haven't tested it against measurement.", "With spin–orbit coupling a gap in r²SCAN is usually too narrow, so it needn't be nearer the real one than the gap without."], "structure": {"cell": {"a": 5.323, "c": 5.817}, "sites": [["Ba", "1a", 0, 0, 0], ["Ga", "1d", "1/3", "2/3", 0.5], ["Np", "1f", "2/3", "1/3", 0.5], ["O", "6l", 0.0033, 0.3805, 0.6923]], "relaxed_in": "r²SCAN", "before_relaxation": {"source": "a calculated one from the Alexandria database", "space_group": "P312", "cell": {"a": 5.383, "c": 5.878}, "sites": [["Ba", "1a", 0, 0, 0], ["Ga", "1d", "1/3", "2/3", 0.5], ["Np", "1f", "2/3", "1/3", 0.5], ["O", "6l", 0.0013, 0.3802, 0.6933]]}}, "values": {"formation_energy_eV_per_atom": -2.614, "energy_above_hull_meV_per_atom": 158, "cohesive_energy_eV_per_atom": 5.53, "band_gap_eV": 1.28, "gap_is_direct": false, "least_direct_gap_eV": 1.34, "density_g_per_cm3": 6.28, "volume_Å3_per_atom": 15.86, "magnetic_order": "none", "formation_energy_with_spin_orbit_eV_per_atom": -2.661, "band_gap_with_spin_orbit_eV": 0.98, "least_direct_gap_with_spin_orbit_eV": 1.04, "dimensions_of_bonding": 3, "is_polar": false, "nearest_neighbours_Å": {"Ga–O": 2.0, "Np–O": 2.02, "Ba–O": 2.7}, "neighbours": {"Ba": "6 O at 2.70 Å [BaO₆ octahedron, angles 81 to 100°]", "Ga": "6 O at 2.00 Å [GaO₆ octahedron, angles 81 to 97°]", "Np": "6 O at 2.02 Å [NpO₆ octahedron, angles 80 to 97°]", "O": "1 Ga at 2.00 Å, 1 Np at 2.02 Å and 1 Ba at 2.70 Å"}, "shortest_distances_of_other_pairs_Å": {"Ga–Np": 3.07}, "lowest_mixture_of_other_formulas": [{"formula": "BaNpO4", "space_group": "Pbcm", "share_of_atoms": 0.667, "formation_energy_eV_per_atom": -3.286, "structure_is_from": "the Materials Project"}, {"formula": "Ga2O3", "space_group": "C2/m", "share_of_atoms": 0.278, "formation_energy_eV_per_atom": -2.087, "structure_is_from": "the Materials Project"}, {"formula": "O2", "space_group": "C2/m", "share_of_atoms": 0.056, "formation_energy_eV_per_atom": -0.028, "structure_is_from": "the Materials Project"}], "energy_above_that_mixture_meV_per_atom": 158}, "notes_on_the_results": {"notes": ["Through its 6 O, Ba shares corners with 6 Ga and 6 Np. Through its 6 O, Ga shares edges with 3 Np, and corners with 6 Ba. Through its 6 O, Np shares edges with 3 Ga, and corners with 6 Ba.", "No moments survive from a start with parallel spins.", "The band gap is indirect, from Γ to A. The least direct gap lies at Γ."]}, "run_times": {"relaxation_and_ground_state": ["The learned potential PET-OMat, first guess at the structure, which DFT may not use (9 atoms): 9 s on 4 vCPUs (AMD EPYC).", "r²SCAN single point, 3 runs (9 atoms): from 10 s (4×4×4 k-mesh) to 32 s (81 k-points, spin-polarised) on 4 vCPUs (Intel Xeon), summing to 63 s.", "r²SCAN single point (9 atoms, 81 k-points, spin-polarised): 11 s on 16 vCPUs (AMD EPYC).", "r²SCAN relaxation (9 atoms, 81 k-points, 6 steps): 49 s on 4 vCPUs (Intel Xeon).", "r²SCAN single point with band energies, 2 runs (9 atoms, 81 k-points): 13 s (bands at 12 k-points) and 28 s (bands at 67 k-points) on 4 vCPUs (Intel Xeon).", "r²SCAN+SOC single point with band energies (9 atoms, 4×4×4 k-mesh, bands at 9 k-points): 58 s on 4 vCPUs (Intel Xeon).", "r²SCAN+SOC single point with band energies (9 atoms, 4×4×4 k-mesh, with a search for the band edges over many further k-points): 22 s on 16 vCPUs (AMD EPYC).", "Together these used 23 vCPU-minutes."]}}